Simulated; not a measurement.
{"property": "hyperfine couplings of a paramagnetic defect, as ESR and ENDOR would see them", "host": "hexagonal La₂O₃", "formula": "La2O3", "defect": "F on a site of O next to a vacancy of La", "symbol": "F_O–v_La", "charge": -3, "spin_S": "1/2", "lies_on": "site 2 of O's 2 kinds (4 La at a mean 2.39 Å in the crystal)", "method": "Every coupling is calculated by DFT, and not measured, in the plane-wave PAW program VASP 6.6.1 (a patched build), with the tensors as in Szász, Hornos, Marsman and Gali (Phys. Rev. B 88, 075202). Each is under its method's name: the screened hybrid HSE06; DD-PBE0, an unscreened hybrid with a share of 1/ε∞ = 0.225 of exact exchange (with ε∞ from r²SCAN in our DFT code); the meta-GGA r²SCAN; or the GGA PBEsol. With less exact exchange a trapped carrier tends to spread further. The cell has 120 sites, on r²SCAN's lattice from our DFT code, with the Γ point alone, a cutoff of 400 eV and the PAW files F, La_GW and O. The starting structure and the spin came from an earlier search over sites, shapes and spins, in r²SCAN and HSE06 in our DFT code. HSE06 relaxed it at that spin, aiming at forces under 0.05 eV/Å. Each method was then made self-consistent at that one structure and spin, from HSE06's orbitals. The contact term includes VASP's perturbative term for the core's polarisation at F and O, which VASP finds with a GGA's potential in every method. It leaves out the frozen core's polarisation at La. No quadrupole coupling is given for La, as the field gradient there depends too much on the PAW file or on spin–orbit coupling. The calculation is scalar-relativistic, with no spin–orbit coupling, and so has no g shift and no orbital term. It has no vibrations either. Nuclear spins, moments and abundances are from EasySpin's table, after Stone (IAEA INDC(NDS)-0658 and 0650).", "lab_check": "Couplings of a host's own d metal, or of a guest like it, with spin in its d shell are hardly checked, and may be as poor as those of other transition metals. For transition-metal guests' own nuclei, the method missed its check against 28 measured couplings: HSE06's median error in a coupling's size was 39%, with 8 within 30%. DD-PBE0's was 39%, r²SCAN's 51% and PBEsol's 48%. Even the 16 d³ and d⁵ ions of V to Fe, which have little orbital moment, were all too small in size in HSE06, by 30 to 57%. The 5 d⁷ and d⁸ ions of Co, Ni and Cu, whose orbital term is left out, were all too large, by 15 to 216%. For nuclei other than transition-metal guests' own, the method passed its check against 73 measured couplings of 45 centres: HSE06's median error in a coupling's size was 7%, with 65 within 30%. DD-PBE0's was 7%, r²SCAN's 10% and PBEsol's 19%. HSE06's median error in 16 measured quadrupole couplings' sizes was 8%, and 58 of 71 centres had the point group of their source's model. Signs weren't checked, and many of the measured values were read from abstracts or from others' tables. Another 8 measured centres have no finished calculation.", "known_error": "In tests in HSE06 on a few centres, the largest coupling of the atom with the most spin changed by up to 7% in a cell twice as large (5 centres, in SiC, AlN, Si₃N₄ and HfO₂), by up to 3% with a higher cutoff and finer grids (9 centres), and by under 1% when relaxed further (10). In the first two of those tests, weaker couplings changed by up to 11% and 6%. All of those were at the Γ point. For five more centres in smaller cells of InGaZnO₄, In₂O₃ and ZnO, three of them at a mean-value point, the higher cutoff and finer grids changed none by over 4%. In narrower gaps the spin reaches further, and the errors are larger: for Se⁺ in Si, in PBEsol, 512 sites on a mesh changed the nearest Si's coupling by about 20%, and a weaker one by over a factor of two. Each PAW file was tested on a few small radicals or free ions, against all-electron X2C in PySCF in the same functional, with the coupling's operator by our own code. Each isotope below has VASP's error in a for the worst test with s-like spin, and for the worst with pure p or d spin, whose a comes from polarisation alone, where there was such a test. Those errors are percentages of the all-electron HSE06 value, and a positive one lies on the side away from zero. With p or d spin, much of r²SCAN's and PBEsol's difference from HSE06 in a is this error in the core's treatment, so b and the atoms' spins compare the functionals more fairly. The field gradients weren't tested in that way. Quadrupole couplings of B, Zn, Ga, Ge and In may be somewhat off. Searching 61 defects again, with three times the random moves, found a lower state at 7 of their 183 stable charges (4%).", "definitions": "Couplings are for H = S·A·I, with the state's whole spin S, and include the sign of the isotope's magnetic moment. The isotropic part a is the contact term. The axial part b is half of the dipolar principal value of largest size, so an axial tensor has a + 2b along its axis and a − b across it. At g = 2, 28.0 MHz splits a line by 1 mT. Vzz is the electric field gradient's principal value of largest size, and η is |Vxx − Vyy|/|Vzz|. In the methods other than HSE06, b and Vzz are from the principal values whose axes lie nearest to HSE06's. An atom's spin is the net spin, in electrons, of all the space that is nearer to it than to any other atom, so a vacancy's is shared among its neighbours. The parts by angular momentum are those within its PAW sphere, which misses much of a diffuse orbital and can take in some of a neighbour's. Places are in Å from the defect's middle. They and the axes are in the Cartesian frame of the primitive cell below. A small v is a vacancy.", "notes": ["Spin lies in the d shell of La. Except in high-spin d⁵ and octahedral d³, the missing orbital term can change its couplings by up to a factor of three, or even their sign."], "structure_in_HSE06": {"in_words": "One F lies on a 4-fold site of O, with 3 La at 2.48 to 2.49 Å and 2 O at 2.94 Å. A 7-fold site of La is empty, 2.16 Å from the F. Of the host's other atoms, these have drawn together: O–La from 3.68 to 2.66 Å.", "atoms_as_element_x_y_z_spin": ["F 0.00 -1.02 -0.36 0.06", "La 0.00 -1.33 -2.81 0.07", "La 1.97 -2.37 0.33 0.08", "La -1.97 -2.37 0.34 0.08", "O -2.09 2.24 -0.41 0.00", "O 2.09 2.24 -0.41 0.00", "O -2.01 -2.29 -2.09 0.07", "O 2.01 -2.29 -2.09 0.07", "O 2.20 -0.35 1.94 0.00", "O -2.20 -0.35 1.94 0.00", "O 0.00 3.66 1.97 0.00", "O 0.00 -3.39 1.80 0.03", "O 0.00 1.01 -3.00 0.00", "O 0.00 1.08 3.94 0.00", "La 0.00 -1.20 3.28 0.00", "La -1.95 2.21 3.32 0.00", "La 1.95 2.21 3.32 0.00"]}, "spin_on_all_atoms_by_element": {"HSE06": {"F": 0.07, "La": 0.49, "O": 0.44}, "DD-PBE0": {"F": 0.06, "La": 0.5, "O": 0.44}, "r²SCAN": {"F": 0.06, "La": 0.53, "O": 0.42}, "PBEsol": {"F": 0.05, "La": 0.55, "O": 0.4}}, "isotopes": {"¹⁹F": {"I": "1/2", "γ/2π_MHz/T": 40.078, "natural_abundance_percent": 100.0, "tests_on_radicals": {"with s-like spin": {"all_electron_a_in_HSE06_MHz": 999, "VASP's_error_percent": {"HSE06": -1, "r²SCAN": 7, "PBEsol": 0}}, "with pure p spin": {"all_electron_a_in_HSE06_MHz": 153, "VASP's_error_percent": {"HSE06": 32, "r²SCAN": 205, "PBEsol": 59}}, "VASP's_error_in_b_in_HSE06_percent": 1}}, "¹³⁹La": {"I": "7/2", "γ/2π_MHz/T": 6.061, "Q_barn": 0.2, "natural_abundance_percent": 99.91, "tests_on_radicals": {"with pure d spin": "none", "with s-like spin": {"all_electron_a_in_HSE06_MHz": 2920, "VASP's_error_percent": {"HSE06": -8, "r²SCAN": -11, "PBEsol": -17}}, "VASP's_error_in_b_in_HSE06_percent": -2}}, "¹⁷O": {"I": "5/2", "γ/2π_MHz/T": -5.774, "Q_barn": -0.0256, "natural_abundance_percent": 0.038, "tests_on_radicals": {"with s-like spin": {"all_electron_a_in_HSE06_MHz": -275, "VASP's_error_percent": {"HSE06": 3, "r²SCAN": 15, "PBEsol": 6}}, "with pure p spin": {"all_electron_a_in_HSE06_MHz": -58.8, "VASP's_error_percent": {"HSE06": 5, "r²SCAN": 69, "PBEsol": 19}}, "VASP's_error_in_b_in_HSE06_percent": 2}}}, "about_the_shells": "No symmetry was imposed on the runs. The approximate point group has those of the crystal's operations that keep the nearby atoms within 0.07 Å (0.2 Å in a flexible network, if its bonds match), and the main spins and their couplings within 15%, in HSE06 or on a mesh if one was run. Spins and tensors are averaged over it, since the supercell and its k-point often have less symmetry than the defect. Where they split like nuclei by more than that, the group found is too low. A shell is the nuclei of one element that lie about as far from the defect's middle and whose principal values match within about 5% of the largest, by symmetry or by chance. Its values are their mean, and its place, neighbours and axis are those of one of them. Only the defect's own atoms, those with the most spin and the most strongly coupled are given, and none that lies nearly as close to the defect's image in the next cell. The values are for one frozen structure, whose spin can be gathered on fewer atoms than ESR finds. A real centre that hops or tunnels between like distortions shows their average, and one on another of the host's sites may differ.", "approximate_point_group": "Cs", "shells": [{"nucleus": "¹⁹F", "count": 1, "role": "the defect's own", "place_Å": "0.00 -1.02 -0.36", "from_the_nearest_atom_with_the_most_spin_Å": 2.48, "neighbours": "3 La at 2.48 to 2.49 Å", "spin_on_each_atom": {"HSE06": 0.065, "DD-PBE0": 0.065, "r²SCAN": 0.059, "PBEsol": 0.052}, "spin_in_its_sphere_in_HSE06": {"p": 0.01}, "isotropic_a_MHz": {"HSE06": 22.3, "DD-PBE0": 21.2, "r²SCAN": 27.2, "PBEsol": 6.15}, "core's_part_of_a_in_HSE06_MHz": -17.2, "axial_b_MHz": {"HSE06": 26.9, "DD-PBE0": 26.9, "r²SCAN": 27.7, "PBEsol": 21.2}, "principal_values_in_HSE06_MHz": [76.1, -4.79, -4.43], "axis_of_b_in_HSE06": "0.00 0.96 0.28"}, {"nucleus": "¹³⁹La", "count": 2, "place_Å": "-3.98 -1.26 -2.78", "from_the_nearest_atom_with_the_most_spin_Å": 3.87, "neighbours": "7 O at 2.33 to 2.70 Å", "spin_on_each_atom": {"HSE06": 0.005, "DD-PBE0": 0.005, "r²SCAN": 0.007, "PBEsol": 0.008}, "spin_in_its_sphere_in_HSE06": {"d": 0.003, "f": 0.002}, "isotropic_a_MHz": {"HSE06": 17.8, "DD-PBE0": 18.0, "r²SCAN": 16.6, "PBEsol": 17.4}, "axial_b_MHz": {"HSE06": -0.29, "DD-PBE0": -0.29, "r²SCAN": -0.32, "PBEsol": -0.29}, "principal_values_in_HSE06_MHz": [18.4, 17.8, 17.2]}, {"nucleus": "¹³⁹La", "count": 2, "place_Å": "-3.95 -5.81 0.36", "from_the_nearest_atom_with_the_most_spin_Å": 3.96, "neighbours": "7 O at 2.31 to 2.72 Å", "spin_on_each_atom": {"HSE06": 0.005, "DD-PBE0": 0.005, "r²SCAN": 0.006, "PBEsol": 0.007}, "spin_in_its_sphere_in_HSE06": {"d": 0.002, "f": 0.002}, "isotropic_a_MHz": {"HSE06": 17.0, "DD-PBE0": 17.2, "r²SCAN": 15.8, "PBEsol": 17.6}, "axial_b_MHz": {"HSE06": 0.27, "DD-PBE0": 0.27, "r²SCAN": 0.19, "PBEsol": 0.29}, "principal_values_in_HSE06_MHz": [17.6, 17.0, 16.5]}, {"nucleus": "¹³⁹La", "count": 1, "place_Å": "0.00 -8.02 -2.79", "from_the_nearest_atom_with_the_most_spin_Å": 6.75, "neighbours": "7 O at 2.32 to 2.72 Å", "spin_on_each_atom": {"HSE06": 0.005, "DD-PBE0": 0.005, "r²SCAN": 0.006, "PBEsol": 0.008}, "spin_in_its_sphere_in_HSE06": {"d": 0.003, "f": 0.001}, "isotropic_a_MHz": {"HSE06": 16.9, "DD-PBE0": 17.0, "r²SCAN": 15.8, "PBEsol": 18.0}, "axial_b_MHz": {"HSE06": -0.33, "DD-PBE0": -0.33, "r²SCAN": -0.36, "PBEsol": -0.34}, "principal_values_in_HSE06_MHz": [17.3, 17.0, 16.2], "axis_of_b_in_HSE06": "0.00 -0.67 0.75"}, {"nucleus": "¹³⁹La", "count": 1, "place_Å": "0.00 -5.69 0.30", "from_the_nearest_atom_with_the_most_spin_Å": 3.86, "neighbours": "7 O at 2.37 to 2.80 Å", "spin_on_each_atom": {"HSE06": 0.076, "DD-PBE0": 0.076, "r²SCAN": 0.077, "PBEsol": 0.075}, "spin_in_its_sphere_in_HSE06": {"p": 0.003, "d": 0.033, "f": 0.009}, "isotropic_a_MHz": {"HSE06": -10.6, "DD-PBE0": -10.7, "r²SCAN": -6.98, "PBEsol": -1.2}, "axial_b_MHz": {"HSE06": 4.09, "DD-PBE0": 4.3, "r²SCAN": 4.01, "PBEsol": 4.42}, "principal_values_in_HSE06_MHz": [-15.6, -13.7, -2.39], "axis_of_b_in_HSE06": "0.00 0.90 -0.44"}, {"nucleus": "¹³⁹La", "count": 2, "place_Å": "1.93 -4.59 -2.70", "from_the_nearest_atom_with_the_most_spin_Å": 3.76, "neighbours": "7 O at 2.35 to 2.80 Å", "spin_on_each_atom": {"HSE06": 0.063, "DD-PBE0": 0.063, "r²SCAN": 0.064, "PBEsol": 0.064}, "spin_in_its_sphere_in_HSE06": {"p": 0.002, "d": 0.027, "f": 0.008}, "isotropic_a_MHz": {"HSE06": -10.9, "DD-PBE0": -10.9, "r²SCAN": -8.63, "PBEsol": -2.75}, "axial_b_MHz": {"HSE06": 3.41, "DD-PBE0": 3.6, "r²SCAN": 3.45, "PBEsol": 3.88}, "principal_values_in_HSE06_MHz": [-15.1, -13.4, -4.03], "axis_of_b_in_HSE06": "0.78 -0.46 -0.42"}, {"nucleus": "¹³⁹La", "count": 2, "role": "the one with the most spin in HSE06", "place_Å": "1.97 -2.37 0.33", "neighbours": "6 O at 2.38 to 2.73 Å and 1 F at 2.48 Å", "spin_on_each_atom": {"HSE06": 0.08, "DD-PBE0": 0.08, "r²SCAN": 0.081, "PBEsol": 0.077}, "spin_in_its_sphere_in_HSE06": {"p": 0.003, "d": 0.034, "f": 0.009}, "isotropic_a_MHz": {"HSE06": -6.7, "DD-PBE0": -6.85, "r²SCAN": -2.34, "PBEsol": 0.91}, "axial_b_MHz": {"HSE06": 5.63, "DD-PBE0": 5.85, "r²SCAN": 5.46, "PBEsol": 5.61}, "principal_values_in_HSE06_MHz": [-12.5, -12.1, 4.56], "axis_of_b_in_HSE06": "0.81 0.36 0.46"}, {"nucleus": "¹⁷O", "count": 2, "place_Å": "2.01 -2.29 -2.09", "from_the_nearest_atom_with_the_most_spin_Å": 2.43, "neighbours": "4 La at 2.33 to 2.43 Å", "spin_on_each_atom": {"HSE06": 0.07, "DD-PBE0": 0.07, "r²SCAN": 0.065, "PBEsol": 0.058}, "spin_in_its_sphere_in_HSE06": {"p": 0.014}, "isotropic_a_MHz": {"HSE06": -2.19, "DD-PBE0": -2.07, "r²SCAN": -3.95, "PBEsol": -0.05}, "core's_part_of_a_in_HSE06_MHz": 2.66, "axial_b_MHz": {"HSE06": -3.78, "DD-PBE0": -3.79, "r²SCAN": -3.75, "PBEsol": -2.8}, "principal_values_in_HSE06_MHz": [-9.75, 1.66, 1.52], "axis_of_b_in_HSE06": "0.84 0.45 -0.31", "quadrupole_coupling_eQVzz/h_MHz": {"HSE06": 1.0, "DD-PBE0": 1.01, "r²SCAN": 0.92, "PBEsol": 0.83}, "η_in_HSE06": 0.52}], "agreement_between_methods": {"about": "Each is against HSE06. The overlap is 1 − Σ|s − s′|/Σ(|s| + |s′|) over all atoms, and is 1 where their spins are the same. The counts and the mean are over the shells above that have a principal value of 5 MHz or more in HSE06, and the mean is of the changes' sizes, in the principal value whose axis lies nearest to that of HSE06's largest. DD-PBE0 has nearly HSE06's share of exact exchange in this host, so their agreement is little test.", "DD-PBE0": {"overlap_of_the_atoms'_spins": 1.0, "shells_with_the_same_sign_of_a": "8 of 8", "same_strongest_shell": true, "mean_change_in_the_largest_principal_value_percent": 1}, "r²SCAN": {"overlap_of_the_atoms'_spins": 0.96, "shells_with_the_same_sign_of_a": "8 of 8", "same_strongest_shell": true, "mean_change_in_the_largest_principal_value_percent": 15}, "PBEsol": {"overlap_of_the_atoms'_spins": 0.92, "shells_with_the_same_sign_of_a": "7 of 8", "same_strongest_shell": true, "mean_change_in_the_largest_principal_value_percent": 32}}, "host_crystal": {"space_group": "P-3m1", "primitive_cell_Å": ["3.9352 0.0000 0.0000", "-1.9676 3.4080 0.0000", "0.0000 0.0000 6.1270"], "supercell_matrix": [[2, 4, 0], [2, -2, 0], [-1, -2, -2]], "nearest_image_Å": 13.6}, "run_times": ["a rough start in PBEsol or PBEsol+U, an HSE06 relaxation, and the couplings in HSE06 and then in the three other methods, in VASP (119 atoms): 12,389 s on 16 vCPUs (AMD EPYC)."]}